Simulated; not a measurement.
{"formula": "Cs2Pd2RhS4", "space_group": "Fmmm", "property": "magnetic ground state among collinear orders", "method": {"name": "r²SCAN+rVV10", "program": "dft", "known_error": "On insulators without a U in our tests, it told rightly whether a magnet has a net moment or is an antiferromagnet in 124 of 135, missed measured ordered moments by 0.4 μB on average, and gave an order to 9 of 22 that really have none. Its competing phases and elements may have used any of our builds. Put on one zero, their energies agreed within 0.13 meV per atom in nine of ten, but about one magnetic run in fifty ended in another state."}, "notes": ["The moments are spins alone, and a site's is that within a sphere whose radius is about 0.4 of its atom's shortest bond."], "caution": "Some of these results are doubtful; see the notes after them.", "values": {"magnetic_order": "ferromagnetic", "kind_of_order_is_decided_in_this_method": false, "net_moment_μB_per_formula_unit": 1.0, "magnetisation_T": 0.05, "site_moments_μB": {"Pd": 0.05, "Rh": 0.65, "S": 0.03}, "list_of_orders": [{"order": "spins opposed in none of the Rh–Rh pairs at 6.08 Å and all at 7.75 Å", "energy_meV_per_magnetic_atom": -0.2}, {"order": "spins opposed in none of the Rh–Rh pairs at 6.08 Å and half at 7.75 Å", "energy_meV_per_magnetic_atom": -0.1}, {"order": "parallel spins", "energy_meV_per_magnetic_atom": 0}, {"order": "spins opposed in half of the Rh–Rh pairs at 6.08 Å and half at 7.75 Å", "energy_meV_per_magnetic_atom": 4.1}, {"order": "spins opposed in all of the Rh–Rh pairs at 6.08 Å and all at 7.75 Å", "energy_meV_per_magnetic_atom": 10.0}]}, "structure": {"cell": {"a": 6.28, "b": 10.417, "c": 14.181}, "sites": [["Cs", "8i", 0, 0, 0.3372], ["Pd", "8e", 0.25, 0.25, 0], ["Rh", "4a", 0, 0, 0], ["S", "16m", 0, 0.1687, 0.1087]], "relaxed_in": "r²SCAN+rVV10", "starting_structure": "a calculated one from the Open Quantum Materials Database"}, "ground_state": {"method": "r²SCAN+rVV10", "program": "dft", "energy_above_hull_meV_per_atom": 32}, "notes_on_the_results": {"notes": ["By their coarse meshes of k-points, the list's energies can be several meV off.", "The magnetic order is undecided, since the lowest states are too close to rank with confidence. One of them has opposed spins and no net moment, and the values are for another.", "No state is clearly lower than this one, of those found from eight collinear starts. The list's distances and energies, per Rh, are from rougher runs with fewer k-points, on the structure relaxed from parallel spins. With the full k-points, and relaxed only where that promised a gain, the best other state lies 0.2 meV per Rh lower. That is so slight that parallel spins are shown by convention. The list leaves out further states, from +10.0 up.", "Calculated moments can open a gap as narrow as this crystal's in one that is really a metal, as r²SCAN's do in TaSe₂, though a real gap may also be wider.", "The ground state leaves out spin–orbit coupling, which is strong on Rh, and can change or remove the moments, and with them the order and any gap."]}}